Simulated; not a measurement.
{"formula": "Ag2MnAuCl6", "space_group": "P1", "property": "magnetic ordering temperature, exchange couplings and magnons", "method": {"name": "r²SCAN linear response, with a classical Monte Carlo", "program": "The DFT code and UppASD 6.0.2"}, "notes": ["The spins are turned slightly, with all the electrons free to relax, and the energy is mapped on E = −Σ J e·e over pairs of unit vectors, so a positive J favours parallel spins.", "The response leaves out the U with which the crystal was relaxed.", "The Curie–Weiss temperature is much rougher than an ordering temperature, and can have the wrong sign where couplings compete.", "A coupling's neighbours are the number of such pairs that an atom of its first site has, on average.", "An element's sites are numbered as they come in the structure.", "The values leave out spin–orbit coupling.", "The remaining notes are on the crystal's structure and ground state.", "r²SCAN+U+rVV10 can choose the wrong magnetic order, or give one to a crystal that really has none."], "caution": "Some of these results are doubtful; see the notes after them.", "values": {"curie_temperature_K": 64, "mean_field_temperature_K": 86, "curie_weiss_temperature_K": 86, "model_keeps_the_order": true, "magnon_bandwidth_meV": 17, "spin_wave_stiffness_meV_Å2": 81, "exchange_stiffness_pJ_per_m": 0.56, "mean_spins_with_what_they_induce_μB": {"Mn": 4.01}, "chief_couplings": [{"pair": "Mn–Mn", "distance_Å": 6.51, "neighbours": 2, "J_meV": 3.59}, {"pair": "Mn–Mn", "distance_Å": 6.7, "neighbours": 2, "J_meV": 0.27}, {"pair": "Mn–Mn", "distance_Å": 6.86, "neighbours": 2, "J_meV": 1.31}, {"pair": "Mn–Mn", "distance_Å": 7.14, "neighbours": 2, "J_meV": 3.64}, {"pair": "Mn–Mn", "distance_Å": 8.62, "neighbours": 2, "J_meV": 0.47}, {"pair": "Mn–Mn", "distance_Å": 10.6, "neighbours": 2, "J_meV": 1.51}]}, "structure": {"cell": {"a": 6.864, "b": 6.514, "c": 6.802, "alpha": 73.2, "beta": 62.98, "gamma": 60.03}, "sites": [["Ag", "1a", 0, 0, 0], ["Ag", "1a", 0.2856, 0.6265, 0.452], ["Mn", "1a", -0.0639, 0.3047, 0.4883], ["Au", "1a", 0.4668, 0.8001, 0.9881], ["Cl", "1a", -0.0296, 0.6599, 0.2754], ["Cl", "1a", 0.1326, 0.3007, 0.7157], ["Cl", "1a", 0.3796, 0.0463, 0.2298], ["Cl", "1a", 0.5139, 0.5552, 0.768], ["Cl", "1a", 0.715, 0.3131, 0.2868], ["Cl", "1a", 0.8975, -0.06, 0.7059]], "relaxed_in": "r²SCAN+U+rVV10 (U = 1.7 eV on Mn)", "starting_structure": "a calculated one from the Alexandria database"}, "ground_state": {"method": "r²SCAN+U+rVV10", "program": "dft", "energy_above_hull_meV_per_atom": 75, "magnetic_order": "ferromagnetic"}, "notes_on_the_results": {"notes": ["An oxide or a halide without a gap is often a false metal, whose couplings can be far from the real crystal's.", "In this calculation it is a metal. The moment on Ag1 (0.14 μB) counts as induced, and not as a spin. Induced moments are by Hirshfeld's partitioning.", "All of one atom's couplings add up to: Mn +22.2 meV. The model fades them out between 12 and 24 Å, and each sum is of the faded ones, though the chief couplings are given whole.", "In the model this order is stable against every small turn, so no spiral, canting or other order lies lower.", "The magnons are from linear spin-wave theory without anisotropy. Their stiffness is the geometric mean of three principal values that run from 28 to 210 meV Å². The higher magnons would be broadened by the electrons' spin flips.", "The response is on a k-mesh of 448 points, with a smearing of 0.1 eV. The DFT code warned that this smearing is too wide for a gap on that mesh, so the couplings may be far from those at 0 K.", "A metal's distant couplings converge slowly. In our test on 142 metals of up to 16 atoms, by the force theorem, a k-mesh 1.5 times as fine, with the couplings faded out by 36 Å, changed the mean-field temperature by a median 1%. It changed those stiffnesses and magnon speeds that we would give as values by a median 3%, and one in ten by over 14%, and it reversed the order's stability against small turns in 9 of the metals.", "The remaining notes are on the crystal's structure and ground state.", "The crystal's relaxation moved far from the starting structure.", "The crystal comes out as a metal with its U, which suits insulators: a U favours moments, and an order of charges or orbitals that would open a gap can be missed."]}, "run_times": {"this_property": ["r²SCAN single point (10 atoms, 4×4×4 k-mesh, spin-polarised, light settings): 2.3 min on 4 vCPUs (Intel Xeon).", "r²SCAN single point with exchange couplings (10 atoms, 448 k-points, spin-polarised): 15 min on 16 vCPUs (Intel Xeon).", "UppASD, classical Heisenberg Monte Carlo temperature scan with the model's ground state and spin waves (1 spin and 125 couplings per cell, supercells of some thousands of spins): 3.2 min on 2 vCPUs (AMD EPYC).", "Together these used 4.3 vCPU-hours."]}}